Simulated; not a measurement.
{"formula": "Ca2FeReO6", "space_group": "P2_1/c", "property": "a calculation that gave no result", "of": {"calculation": "magnetocrystalline anisotropy", "settings": {"functional": "r2SCAN", "self-consistent": false}}, "method": {"name": "magnetocrystalline anisotropy, for the crystal as relaxed in r²SCAN+U (U = 2.5 eV on Fe)", "program": "dft"}, "notes": ["The remaining notes are on the crystal's structure and ground state.", "The magnetic orders were compared without spin–orbit coupling, which is strong on Re, and can change which is lowest.", "r²SCAN+U can choose the wrong magnetic order, or give one to a crystal that really has none."], "caution": "The crystal's structure or ground state is in some doubt; see the notes after the results.", "structure": {"cell": {"a": 5.416, "b": 5.641, "c": 9.308, "beta": 124.95}, "sites": [["Ca", "4e", 0.2325, 0.0593, 0.7465], ["Fe", "2a", 0, 0, 0], ["Re", "2d", 0.5, 0, 0.5], ["O", "4e", 0.1619, 0.1896, 0.4518], ["O", "4e", 0.2736, 0.7215, 0.4515], ["O", "4e", 0.3489, 0.0298, 0.2543]], "relaxed_in": "r²SCAN+U (U = 2.5 eV on Fe)", "starting_structure": "a calculated one from the Materials Project"}, "ground_state": {"method": "r²SCAN+U", "program": "dft", "energy_above_hull_meV_per_atom": 0, "magnetic_order": "ferrimagnetic"}, "notes_on_the_results": {"notes": ["The anisotropy is not settled, since the spins' response to spin–orbit coupling comes out unstable. An unstable response may be the method's fault, or the calculated collinear order may be no minimum.", "The remaining notes are on the crystal's structure and ground state.", "The crystal has moments on Re, which has no U, and in our tests on such compounds so narrow a gap in r²SCAN+U was typically a seventh of HSE06's."]}, "run_times": {"this_calculation": ["r²SCAN single point with force-theorem magnetic anisotropy, stopped by an error, 3 runs (20 atoms, 64 k-points, spin-polarised): 46 to 81 s each on 16 vCPUs (AMD EPYC), summing to 3.1 min."]}}